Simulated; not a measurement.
{"formula": "Pd2Cu3Zn", "space_group": "C2/m", "property": "relaxed structure and formation energy", "method": {"name": "r²SCAN", "program": "dft", "known_error": "On alloys and other crystals with few anions or none in our tests, it missed measured formation enthalpies by 0.05 eV per atom and volumes by 1.5% on average. Its competing phases and elements may have used any of our builds. Put on one zero, their energies agreed within 0.13 meV per atom in nine of ten, but about one magnetic run in fifty ended in another state."}, "notes": ["A learned potential took the relaxation's first steps, and DFT finished it. No distortion of lower symmetry was looked for, except any that an order of spins or orbitals brings, so the crystal may be unstable against one.", "The hull is built from a list of measured and predicted phases of these elements, in the same method. Most of those were relaxed by a learned potential and then loosely by DFT, which in a few left the potential's cell as it was.", "In our tests the cohesive energies of 22 transition metals missed by 0.4 eV per atom on average, and a compound carries its elements' errors in proportion.", "The states at the Fermi level are averaged over about 0.1 eV.", "A label such as Pd1 counts that element's sites, in the structure's order.", "The formation energy is relative to fcc Pd (ferromagnetic in r²SCAN, unlike the real metal; the moments lower that metal by about 10 meV per Pd atom), fcc Cu and hcp Zn.", "Our list of phases has no other structure of this formula, so none was compared."], "values": {"formation_energy_eV_per_atom": -0.213, "energy_above_hull_meV_per_atom": 68, "cohesive_energy_eV_per_atom": 3.77, "band_gap_eV": 0.0, "states_at_fermi_level_per_eV_per_atom": 0.29, "unenhanced_sommerfeld_coefficient_mJ_per_K2_per_mol_of_atoms": 0.68, "density_g_per_cm3": 10.02, "volume_Å3_per_atom": 12.96, "magnetic_order": "none", "dimensions_of_bonding": 3, "is_polar": false, "nearest_neighbours_Å": {"Cu–Cu": 2.48, "Pd–Zn": 2.56, "Pd–Cu": 2.58}, "neighbours": {"Pd1": "4 Cu (1 at 2.59, 2 at 2.61 and 1 at 2.69 Å), 4 Zn (2 at 2.60 and 2 at 2.74 Å) and 4 Pd (1 at 2.73, 2 at 2.74 and 1 at 2.83 Å) [cuboctahedron]", "Pd2": "3 Zn (2 at 2.56 and 1 at 2.78 Å), 4 Cu (1 at 2.58, 2 at 2.62 and 1 at 2.68 Å) and 5 Pd (2 at 2.74, 2 at 2.81 and 1 at 2.83 Å) [cuboctahedron]", "Cu1": "8 Cu (2 at 2.49, 2 at 2.51 and 4 at 2.63 Å), 3 Pd (2 at 2.62 and 1 at 2.69 Å) and 1 Zn at 2.68 Å [cuboctahedron]", "Cu2": "8 Cu at 2.48 to 2.64 Å, 2 Pd at 2.58 and 2.59 Å and 2 Zn at 2.68 Å [cuboctahedron]", "Cu3": "8 Cu at 2.49 to 2.64 Å, 3 Pd (2 at 2.61 and 1 at 2.68 Å) and 1 Zn at 2.71 Å [cuboctahedron]", "Zn": "7 Pd at 2.56 to 2.78 Å, 4 Cu (3 at 2.68 and 1 at 2.71 Å) and 1 Zn at 2.75 Å [cuboctahedron]"}, "lowest_mixture_of_other_formulas": [{"formula": "Pd2CuZn", "space_group": "Fm-3m", "share_of_atoms": 0.667, "formation_energy_eV_per_atom": -0.421, "structure_is_from": "the Materials Project"}, {"formula": "Cu", "share_of_atoms": 0.333}], "energy_above_that_mixture_meV_per_atom": 68}, "structure": {"cell": {"a": 11.262, "b": 3.69, "c": 8.365, "beta": 116.55}, "sites": [["Pd", "4i", 0.0292, 0, 0.3585], ["Pd", "4i", 0.2907, 0, 0.641], ["Cu", "4i", 0.1205, 0, 0.1114], ["Cu", "4i", 0.2134, 0, 0.8888], ["Cu", "4i", 0.4544, 0, 0.1129], ["Zn", "4i", 0.3705, 0, 0.3707]], "relaxed_in": "r²SCAN", "before_relaxation": {"source": "a calculated one from the Alexandria database", "space_group": "C2/m", "cell": {"a": 11.374, "b": 3.756, "c": 8.458, "beta": 116.41}, "sites": [["Pd", "4i", 0.0294, 0, 0.3587], ["Pd", "4i", 0.2909, 0, 0.6405], ["Cu", "4i", 0.1208, 0, 0.1123], ["Cu", "4i", 0.2131, 0, 0.8887], ["Cu", "4i", 0.4545, 0, 0.1135], ["Zn", "4i", 0.3703, 0, 0.3715]]}}, "notes_on_the_results": {"notes": ["No lower state came from starting with parallel spins.", "Its electrons could fill whole bands, but these overlap the next by at least 1.52 eV."]}, "run_times": {"relaxation_and_ground_state": ["The learned potential PET-MAD, first guess at the structure, which DFT may not use (12 atoms): 12 s on 4 vCPUs (AMD EPYC).", "r²SCAN single point, 2 runs (12 atoms): 11 s (240 k-points, light settings) and 17 s (72 k-points, spin-polarised) on 4 vCPUs (AMD EPYC).", "r²SCAN single point, 3 runs (12 atoms): from 7 s (240 k-points, spin-polarised, light settings) to 19 s (675 k-points) on 16 vCPUs, summing to 37 s.", "r²SCAN relaxation, 2 runs (12 atoms, 5 steps): 16 s (240 k-points) and 32 s (675 k-points) on 16 vCPUs.", "r²SCAN single point with band energies (12 atoms, 288 k-points, bands at 424 k-points): 21 s on 16 vCPUs (AMD EPYC).", "Together these used 31 vCPU-minutes."]}}